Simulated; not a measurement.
{"formula": "Ba2CeTiO6", "space_group": "C2/m", "property": "relaxed structure and formation energy", "method": {"name": "r²SCAN", "program": "dft", "known_error": "On oxides and halides in our tests, it missed measured formation enthalpies by 0.07 eV per atom and volumes by 1% on average."}, "notes": ["A learned potential took the relaxation's first steps, and DFT finished it. No distortion of lower symmetry was looked for, except any that an order of spins or orbitals brings, so the crystal may be unstable against one.", "The hull is built from a list of measured and predicted phases of these elements, in the same method. Most of those were relaxed by a learned potential and then loosely by DFT, which in a few left the potential's cell as it was.", "In our tests the cohesive energies of 22 transition metals missed by 0.4 eV per atom on average, and a compound carries its elements' errors in proportion.", "A label such as O1 counts that element's sites, in the structure's order.", "The formation energy is relative to bcc Ba, fcc Ce, ω-Ti (lower in r²SCAN than its usual form) and O₂ molecules.", "The gap in r²SCAN is typically 20 to 30% too narrow, by our tests."], "structure": {"cell": {"a": 10.303, "b": 5.947, "c": 5.957, "beta": 125.3}, "sites": [["Ba", "4i", 0.2498, 0, 0.7496], ["Ce", "2a", 0, 0, 0], ["Ti", "2d", 0, 0.5, 0.5], ["O", "4i", 0.2652, 0, 0.2438], ["O", "8j", 0.0108, 0.2649, 0.2762]], "relaxed_in": "r²SCAN", "before_relaxation": {"source": "a calculated one, made by putting other elements into a structure from the Materials Project or the Crystallography Open Database and relaxing it with the learned potential PET-OMat", "space_group": "C2/m", "cell": {"a": 10.39, "b": 5.995, "c": 6.005, "beta": 125.25}, "sites": [["Ba", "4i", 0.2497, 0, 0.7494], ["Ce", "2a", 0, 0, 0], ["Ti", "2d", 0, 0.5, 0.5], ["O", "4i", 0.2644, 0, 0.2485], ["O", "8j", 0.0081, 0.2646, 0.2727]]}}, "values": {"formation_energy_eV_per_atom": -3.407, "energy_above_hull_meV_per_atom": 12, "cohesive_energy_eV_per_atom": 6.38, "band_gap_eV": 2.47, "gap_is_direct": true, "least_direct_gap_eV": 2.47, "density_g_per_cm3": 6.23, "volume_Å3_per_atom": 14.89, "magnetic_order": "none", "dimensions_of_bonding": 3, "is_polar": false, "nearest_neighbours_Å": {"Ti–O": 1.98, "Ce–O": 2.23, "Ba–O": 2.86}, "neighbours": {"Ba": "12 O at 2.86 to 3.11 Å [BaO₁₂ cuboctahedron]", "Ce": "6 O at 2.23 Å [CeO₆ octahedron]", "Ti": "6 O at 1.98 Å [TiO₆ octahedron]", "O1": "1 Ti at 1.98 Å, 1 Ce at 2.23 Å and 4 Ba (1 at 2.86, 2 at 2.98 and 1 at 3.11 Å)", "O2": "1 Ti at 1.98 Å, 1 Ce at 2.23 Å and 4 Ba at 2.91 to 3.05 Å"}, "shortest_distances_of_other_pairs_Å": {"Ba–Ti": 3.64, "Ba–Ce": 3.64}, "lowest_mixture_of_other_formulas": [{"formula": "BaCeO3", "space_group": "Pnma", "share_of_atoms": 0.5, "formation_energy_eV_per_atom": -3.428, "structure_is_from": "the Materials Project"}, {"formula": "BaTiO3", "space_group": "R3m", "share_of_atoms": 0.5, "formation_energy_eV_per_atom": -3.408, "structure_is_from": "the Materials Project"}], "energy_above_that_mixture_meV_per_atom": 12}, "notes_on_the_results": {"notes": ["Through its 12 O, Ba shares faces with 6 Ba, 4 Ce and 4 Ti, and corners with 12 Ba. Through its 6 O, Ce shares faces with 8 Ba, and corners with 6 Ti. Through its 6 O, Ti shares faces with 8 Ba, and corners with 6 Ce.", "Another structure of this formula, one built by analogy with a form of Ba₂UTiO₆, in space group Fm-3m, is level with the crystal, and has nearly the same volume.", "No moments survive from a start with parallel spins.", "The band gap is direct, at a point near k = (0.63, 0.34, −0.61). The conduction bands are as low at the zone-boundary point k = (1, 0, −0.5), to within 0.01 eV. Here k is in the reciprocal axes of the conventional cell."]}, "run_times": {"relaxation_and_ground_state": ["r²SCAN single point (10 atoms, 4×4×4 k-mesh, spin-polarised): 50 s on 4 vCPUs (AMD EPYC 7R43).", "r²SCAN relaxation (10 atoms, 4×4×4 k-mesh, 8 steps): 54 s on 4 vCPUs (Intel Xeon Platinum 8488C).", "r²SCAN relaxation (10 atoms, 280 k-points, 2 steps): 16 s on 16 vCPUs (Intel Xeon).", "r²SCAN single point with band energies, 3 runs (10 atoms, 4×4×4 k-mesh): from 12 s (bands at 136 k-points) to 16 s (bands at 81 k-points) on 4 vCPUs, summing to 41 s.", "Together these used 14 vCPU-minutes."]}}